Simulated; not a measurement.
{"formula": "CuGaSe2", "space_group": "I-42d", "property": "the gap in a hybrid whose exact exchange follows the crystal's screening at every distance", "method": {"name": "a range-separated dielectric-dependent hybrid, starting from the crystal as relaxed in r²SCAN", "program": "dft", "run_in": "DD-RSH-CAM with spin–orbit coupling", "in_general": "DD-RSH-CAM (Chen et al., 2018, Phys. Rev. Materials 2, 073803) has full exact exchange at short range, and at long range a share 1/ε∞, by r²SCAN. Elements beyond Ni bring spin–orbit coupling, except beside some lanthanides. Zero-point motion is omitted. On 37 semiconductors without O or Cu, at measured cells, its mean error was 0.16 eV, and plain HSE06's 0.22. Many oxides' gaps are 0.5 to 1 eV too wide. The DFT code gives the permittivity, the screening and the levels. Our own scripts fit the range, and find the band edges, taking levels between the k-mesh's points from a like hybrid of shorter range.", "caveats": ["In our tests DD-RSH-CAM gives Cu₂O its measured gap, but makes those of CuCl, CuBr and CuI 0.5 to 0.8 eV too wide."]}, "notes": ["The DFT code calculated the crystal as relaxed in r²SCAN, with no atom moved, and made its orbitals self-consistent in the dielectric-dependent hybrid DD-RSH-CAM. Here its share of exact exchange falls from 100% at short range to 10.4% at long range, and the rest is PBE's. The share is half way down when two electrons are 0.39 Å apart.", "In our tests DD-RSH-CAM gives Cu₂O its measured gap, but makes those of CuCl, CuBr and CuI 0.5 to 0.8 eV too wide."], "values": {"band_gap_by_DD-RSH-CAM_in_eV": 1.8, "excess_of_the_least_direct_gap_over_the_band_gap_by_DD-RSH-CAM_in_eV": 0, "electronic_permittivity_by_r²SCAN": 9.61, "inverse_range_of_the_screening_in_Å⁻¹": 1.22}, "structure": {"cell": {"a": 5.608, "c": 11.097}, "sites": [["Cu", "4a", 0, 0, 0], ["Ga", "4b", 0, 0, 0.5], ["Se", "8d", 0.2464, 0.25, 0.125]], "relaxed_in": "r²SCAN", "starting_structure": "a measured one from the Crystallography Open Database"}, "notes_on_the_results": {"notes": ["The share at long range is the inverse of the electronic permittivity, which by perturbation theory in r²SCAN is 9.61, the mean of the principal values 9.55, 9.55 and 9.72.", "The inverse range, μ = 1.22 Å⁻¹, is fitted to the screening, as calculated at 726 wavevectors in the random-phase approximation on r²SCAN's bands.", "Band gap in DD-RSH-CAM, with spin–orbit coupling: 1.80 eV, direct, at Γ. Without the coupling the band gap is 1.88 eV."]}, "run_times": {"this_calculation": ["r²SCAN DFPT permittivity and Born charges with their ground state, 2 runs (8 atoms): 7.2 min (245 k-points, 672-point k-mesh for the field's response in a reduced basis) and 8.6 min (864 k-points, 1,728-point k-mesh for the field's response in a reduced basis) on 16 vCPUs (AMD EPYC).", "RPA@r²SCAN dielectric matrix at one q-point with its ground state (8 atoms, 4 k-points, 728 empty bands, 150 eV screening cutoff): 23 s on 16 vCPUs (Intel Xeon).", "DD-RSH-CAM single point (8 atoms, 5×5×5 k-mesh): 60 s on 16 vCPUs (Intel Xeon).", "DD-RSH-CAM's screened stand-in single point with band energies (8 atoms, 5×5×5 k-mesh, bands at 1 k-point): 2.0 min on 16 vCPUs (Intel Xeon).", "r²SCAN+SOC single point with band energies (8 atoms, 75 k-points, with a search for the band edges over many further k-points): 49 s on 16 vCPUs (Intel Xeon).", "DD-RSH-CAM+SOC single point (8 atoms, 5×5×5 k-mesh): 17 min on 16 vCPUs (Intel Xeon).", "Together these used 9.9 vCPU-hours."]}}